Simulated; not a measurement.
{"formula": "Ba2Cu2AlF11", "space_group": "P3_2", "property": "magnetic ground state among collinear orders", "method": {"name": "r²SCAN+U (U = 3 eV on Cu)", "program": "dft", "known_error": "It can choose the wrong order, or give one to a crystal that really has none, and on three antiferromagnets of divalent Cu in our tests, r²SCAN with a U made the strongest coupling 1.3 to 1.9 times the measured one. Its competing phases and elements may have used one too. Put on one zero, their energies agreed within 0.13 meV per atom in nine of ten, but about one magnetic run in fifty ended in another state."}, "notes": ["The moments are spins alone, and a site's is that within a sphere whose radius is about 0.4 of its atom's shortest bond.", "A label such as Cu1 counts that element's sites, in the structure's order.", "In our tests on five chlorides and bromides, the gap in r²SCAN with a U was up to 1.5 eV too narrow. We have tested no fluoride, whose gap may be several eV too narrow."], "caution": "Some of these results are doubtful; see the notes after them.", "structure": {"cell": {"a": 7.302, "c": 14.069}, "sites": [["Ba", "3a", 0.0101, 0.1705, 0], ["Ba", "3a", 0.5241, 0.2049, 0.8016], ["Cu", "3a", 0.1031, 0.4614, 0.7472], ["Cu", "3a", 0.3289, 0.313, 0.5789], ["Al", "3a", 0.1631, 0.5047, 0.2645], ["F", "3a", 0.0016, 0.2472, 0.3175], ["F", "3a", 0.0422, 0.4003, 0.1533], ["F", "3a", 0.044, 0.1753, 0.5409], ["F", "3a", 0.0729, 0.7397, 0.044], ["F", "3a", 0.0769, 0.6222, 0.5843], ["F", "3a", 0.2234, 0.5475, 0.8933], ["F", "3a", 0.2591, 0.5949, 0.386], ["F", "3a", 0.3026, 0.1141, 0.1165], ["F", "3a", 0.4226, 0.3464, 0.4458], ["F", "3a", 0.4295, 0.3875, 0.9571], ["F", "3a", 0.5787, 0.19, 0.2867]], "relaxed_in": "r²SCAN+U (U = 3 eV on Cu)", "starting_structure": "a calculated one from the Materials Project"}, "values": {"magnetic_order": "ferrimagnetic", "kind_of_order_is_decided_in_this_method": true, "net_moment_μB_per_formula_unit": 0.0, "site_moments_μB": {"Cu1": [0.79, -0.79], "Cu2": [0.79, -0.79], "F3": [0.05, -0.05], "F7": [0.04, -0.04], "F8": [0.06, -0.06], "F9": [0.08, -0.08, 0.0], "F11": [0.05, -0.05]}, "list_of_orders": [{"order": "spins opposed in none of the Cu1–Cu2 pairs at 3.13 Å, all at 3.36 Å, all at 5.71 Å and none at 5.87 Å", "energy_meV_per_magnetic_atom": -3.6}, {"order": "the ground state's order (spins opposed in 1/3 of the Cu1–Cu2 pairs at 3.13 Å, all at 3.36 Å, all at 5.71 Å and 1/3 at 5.87 Å)", "energy_meV_per_magnetic_atom": -3.5}, {"order": "spins opposed in 1/3 of the Cu1–Cu2 pairs at 3.13 Å, all at 3.36 Å, 1/3 at 5.71 Å and 1/3 at 5.87 Å", "energy_meV_per_magnetic_atom": -3.5}, {"order": "spins opposed in all of the Cu1–Cu2 pairs at 3.13 Å, all at 3.36 Å, all at 5.71 Å and all at 5.87 Å", "energy_meV_per_magnetic_atom": -3.4}, {"order": "parallel spins", "energy_meV_per_magnetic_atom": 0}]}, "ground_state": {"method": "r²SCAN+U", "program": "dft", "energy_above_hull_meV_per_atom": 0}, "notes_on_the_results": {"notes": ["By their coarse meshes of k-points, the list's energies can be several meV off.", "Its opposed Cu moments are equal, as in an antiferromagnet, and it counts as ferrimagnetic only because no symmetry relates their sites. Spins are opposed in 1/3 of the Cu1–Cu2 pairs at 3.13 Å and in all at 3.36 Å.", "No state is clearly lower than this one, of those found from 19 collinear starts. The list's distances and energies, per Cu, are from rougher runs with fewer k-points, on the structure relaxed from parallel spins. With the full k-points, and relaxed only where that promised a gain, this state lies 3.5 meV per Cu below parallel spins. Relaxing this order promised next to no gain, so its structure is the one to which the parallel start relaxed. The list leaves out further states, from −2.4 up.", "The electrons with a U may settle in several states, and this is the lowest that a search found in this cell."]}}